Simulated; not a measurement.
{"formula": "SbAs3Se6", "space_group": "P2_1/m", "property": "vacancy", "of": {"defect": "Sb vacancy", "charge": 0}, "method": {"name": "r²SCAN+rVV10 supercell, relaxed in a fixed cell", "program": "dft", "known_error": "In 25 pure metals the vacancy's energy was 0.3 eV from the measured one on average and up to 1.1 eV off, and five vacancies other than O's in compounds with a gap were 0.2 to 1.1 eV too low; no alloy or metallic compound was checked, and of magnetic compounds only two oxides, whose O vacancies were 0.3 and 0.9 eV too high."}, "notes": ["Only the neutral defect was calculated, though in a crystal with a gap a charged one may cost less.", "The values leave out spin–orbit coupling.", "The remaining notes are on the crystal's structure and ground state.", "Without spin–orbit coupling, a narrow gap in r²SCAN+rVV10 of a compound of Sb, Te, Hg or Tl can be too wide as well as too narrow."], "structure": {"cell": {"a": 11.642, "b": 3.809, "c": 12.126, "beta": 107.32}, "sites": [["Sb", "2e", 0.1679, 0.25, 0.4781], ["As", "2e", 0.3645, 0.25, 0.947], ["As", "2e", 0.5882, 0.25, 0.6299], ["As", "2e", 0.9143, 0.25, 0.1488], ["Se", "2e", 0.14, 0.25, 0.9928], ["Se", "2e", 0.2532, 0.25, 0.2959], ["Se", "2e", 0.5602, 0.25, 0.8944], ["Se", "2e", 0.6041, 0.25, 0.437], ["Se", "2e", 0.7385, 0.25, 0.2149], ["Se", "2e", 0.984, 0.25, 0.6312]], "relaxed_in": "r²SCAN+rVV10", "starting_structure": "a calculated one from the Alexandria database"}, "values": {"formation_energy_with_its_atom_put_in_its_element_eV": null, "element_as": null, "change_of_net_moment_muB": null}, "ground_state": {"method": "r²SCAN+rVV10", "program": "dft", "energy_above_hull_meV_per_atom": 27, "magnetic_order": "none"}, "notes_on_the_results": {"notes": ["Its energy isn't settled. One As lies 8.9 Å away, about as far as the supercell reaches, yet its bond to one Se, which is 8.1 Å from the defect, goes from 2.83 to 2.54 Å. So the distortion may be that of the defect and its copies together, and a lone one's may differ. In a supercell of 60 atoms that repeats every 11.4 Å, the calculation gave 1.63 eV for the vacancy, against rhombohedral Sb (space group R-3m). That is after 0.06 eV was taken off, by an estimate, for electrons or holes that crowd the bands. A lone vacancy's energy in this crystal may be very different, so nothing here counts as a value. A learned potential (PET-OMat) gave DFT its first guess. Eight further starting structures for DFT had a new bond between two of the vacancy's anions, or one anion moved into the empty site. Those gave no clearly lower form."]}, "run_times": {"this_property": ["The learned potential PET-OMat, relaxations of a supercell with a vacancy (59 atoms, 1 defect position): 52 s on 16 vCPUs (AMD EPYC).", "r²SCAN+rVV10 relaxation in a fixed cell, 4 runs (59 atoms, 6 k-points): from 2.9 min (10 steps) to 5.0 min (12 steps) on 4 vCPUs (Intel Xeon), summing to 16 min.", "r²SCAN+rVV10 relaxation in a fixed cell, 8 runs (6 k-points): from 42 s (59 atoms, 11 steps) to 2.3 min (59 atoms, 14 steps) on 16 vCPUs, summing to 12 min.", "r²SCAN+rVV10 relaxation in a fixed cell (59 atoms, 6 k-points, 13 steps): 8 s on one H100 GPU.", "r²SCAN+rVV10 single point, 19 runs: from 16 s (20 atoms, 18 k-points) to 5.1 min (59 atoms, 6 k-points, spin-polarised) on 4 vCPUs, summing to 53 min.", "r²SCAN+rVV10 single point, 6 runs (59 atoms): from 47 s (6 k-points, spin-polarised) to 94 s (24 k-points) on 16 vCPUs, summing to 5.8 min.", "r²SCAN+rVV10 single point, 2 runs (59 atoms, 6 k-points, spin-polarised): 5 to 6 s each on one H100 GPU.", "Together these used 9.7 vCPU-hours and 19 s of an H100.", "Its runs, timed or not, include those on the perfect crystal, but not any shared ones behind its element's energy."]}}